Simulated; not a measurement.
{"title": "H* → H(g), at a surface In atom on InP(110)", "sort": "desorption of a radical", "process": "epitaxy on InP from the vapour, or its doping, pretreatment or contamination", "equation": "H* → H(g)", "surface": "InP(110): unreconstructed, and the face of cleavage rather than the usual one of growth. It is clean but for the reacting site. The site is two bonded surface atoms (In and P), of which the first bears H and the second nothing. The step takes place at the first of those two atoms. In the equation, * marks a group on the surface.", "series": [{"series": "desorption of a radical, as the face changes (reaction: H* → H(g); crystal: InP; cover of the other sites: none; other atom's group: nothing; at a surface In atom)", "what_changes": "the face", "here": "(110)"}, {"series": "desorption of a radical, as the reaction changes (crystal: InP; face: (110); cover of the other sites: none; other atom's group: nothing; at a surface In atom)", "what_changes": "the reaction", "here": "H* → H(g)"}, {"series": "desorption of a radical, as the crystal changes (reaction: H* → H(g); face: (110); cover of the other sites: none; other atom's group: nothing)", "what_changes": "the crystal", "here": "InP, at a surface In atom"}], "method": {"slab": "The slab has 5 atomic layers, and was built at the bulk's r²SCAN+rVV10 lattice constants. Its lowest layer is held, as is the underside's ending of H. The top's reconstruction and cover were chosen, and weren't tested against others. For this record DFT relaxed all but the 24 held atoms of the slab's 73 (In₃₀P₃₀H₁₃), in a periodic cell of 12.49 by 11.77 Å at 90° (1.47 nm²) that is 25 Å high.", "dft": "Plane-wave PAW DFT in our DFT code, with a cutoff of 510 eV (around which the plane waves fade out), a 2×2 mesh of k-points shifted from Γ by 0.5 and 0.5 of a step, Gaussian smearing of 0.02 eV and a dipole correction. Each gas is one molecule in a box, at the same cutoff. Structures were converged on r²SCAN+rVV10's own forces, to 0.03 eV/Å unless a doubt says otherwise, by our optimiser, in which a learned potential only chooses the next point. Each energy is then a single point with a search for lower electronic states, magnetic ones included. The values in HSE06-D3(BJ), rev-vdW-DF2, RPBE and ωB97M-V are such single points on r²SCAN+rVV10's structures, and not those methods' own minima or saddles. RPBE has no dispersion term, so can put a state that dispersion binds, as it does a large adsorbed molecule, far too high.", "search": "Where a state's sites or forms were searched, that was done with the potential PET-MAD (PET-MAD-S 1.6, learned from r²SCAN without spin), with D3(BJ) added. DFT relaxed the lowest few, and its lowest is given, passing over any that were seen to have split or swapped atoms. A lower form may exist."}, "known_errors": ["Too few measurements were found to check this sort of step. Against the measured barrier to methyl's desorption from GaAs(001), whose face and coverage needn't be ours, r²SCAN+rVV10 was 0.37 eV too low (19% of its size). On the same structures the error was 0.26 eV (13%) in HSE06-D3(BJ), 0.36 eV (18%) in rev-vdW-DF2, 0.74 eV (38%) in RPBE.", "On our structures, mostly of non-metals, VASP's single points repeated 133 of r²SCAN+rVV10's barriers to 0.008 eV on average (1% of their mean size), and 159 reaction energies to 0.012 eV (1%). A finer k-mesh moved such values by under 0.01 eV on average (under 1%), and by 0.17 eV at most.", "Energies are electronic ones, extrapolated to no smearing, with no zero-point, thermal or entropy terms and no spin–orbit coupling. They hold for this slab and coverage, and the slab's size wasn't varied for this case."], "values": [{"quantity": "desorption energy", "definition": "The energy that it takes to break the In–H bond and carry the radical to the gas, with the surface relaxed before and after. No path between the two was calculated.", "eV": {"r²SCAN+rVV10": 1.36, "HSE06-D3(BJ)": 1.23, "rev-vdW-DF2": 1.4, "RPBE": 1.16}, "agreement": "The slab's 3 methods with dispersion agree on the sign, and span 0.17 eV, or 12% of r²SCAN+rVV10's value. RPBE, without dispersion, has the same sign as r²SCAN+rVV10."}], "states": {"about": "All of these are r²SCAN+rVV10's, unless a key names another method. An atom's number is its place in the cell, and a bonded neighbour is any atom within about 1.3 times the sum of the covalent radii, which at a saddle can be a mere contact. Atoms' moments are Hirshfeld's. A slab's gap and edges are those of the whole thin slab at its k-points, surface states and underside included, so they aren't the material's own. Those points omit Γ, so they can overstate even the slab's gap, and serve only to compare states. The dipole is the whole cell's, and is positive where its positive end is on top.", "each": [{"state": "the surface before", "formula": "In₃₀P₃₀H₁₃", "forms_relaxed_by_dft": 2, "bonded_neighbours_Å": {"In8": "H73 1.73, P4 2.53, P20 2.59, P5 2.65", "H73": "In8 1.73"}, "bader_charges_e": {"In8": 0.99, "H73": -0.33}, "moments_muB": {"cell": 1.0, "P5": 0.71}, "gap_eV": {"r²SCAN+rVV10": 0.76, "HSE06-D3(BJ)": 1.2}, "band_edges_from_the_vacuum_eV": {"r²SCAN+rVV10": {"highest_filled": -5.65, "lowest_empty": -4.89}, "HSE06-D3(BJ)": {"highest_filled": -5.85, "lowest_empty": -4.64}}, "dipole_e_Å": -0.06, "positions_Å": "P4 2.07 4.13 16.01; P5 6.16 4.51 15.56; In8 3.91 5.87 15.91; P20 4.16 7.21 13.71; H73 4.12 6.89 17.28"}, {"state": "the surface after", "formula": "In₃₀P₃₀H₁₂", "forms_relaxed_by_dft": 2, "bonded_neighbours_Å": {"In8": "P5 2.51, P4 2.51, P20 2.52"}, "bader_charges_e": {"In8": 0.87}, "gap_eV": {"r²SCAN+rVV10": 1.96, "HSE06-D3(BJ)": 2.37}, "band_edges_from_the_vacuum_eV": {"r²SCAN+rVV10": {"highest_filled": -5.62, "lowest_empty": -3.65}, "HSE06-D3(BJ)": {"highest_filled": -5.82, "lowest_empty": -3.45}}, "dipole_e_Å": -0.02, "positions_Å": "P4 2.08 4.15 15.97; P5 6.24 4.14 15.97; In8 4.16 5.39 15.32; P20 4.16 7.28 13.66"}, {"state": "H in the gas", "formula": "H", "bonded_neighbours_Å": {"H1": "none"}, "bader_charges_e": {"H1": 0.0}, "moments_muB": {"molecule": 1.0, "H1": 1.0}}]}, "run_times": ["relaxations with the learned potential PET-MAD and D3(BJ), 2 runs (72 to 73 atoms): 19 to 34 s each on 8 vCPUs (AMD EPYC, Intel Xeon).", "r²SCAN+rVV10 relaxation in our DFT code, with the learned potential PET-MAD choosing the steps, 4 runs (72 to 73 atoms): 39 to 1,152 s each on 16 vCPUs (AMD EPYC, AMD EPYC 9755).", "r²SCAN+rVV10 single point in our DFT code, with a search for lower electronic states, 4 runs (72 to 73 atoms): 83 to 192 s each on 16 vCPUs (AMD EPYC, Intel Xeon).", "rev-vdW-DF2 single point in our DFT code, with a search for lower electronic states, 2 runs (72 to 73 atoms): 44 to 90 s each on 16 vCPUs (AMD EPYC).", "RPBE single point in our DFT code, with a search for lower electronic states, 2 runs (72 to 73 atoms): 36 to 76 s each on 16 vCPUs (AMD EPYC).", "HSE06-D3(BJ) single point in our DFT code, with a search for lower electronic states (73 atoms): 463 s on 16 vCPUs (Intel Xeon).", "HSE06-D3(BJ) single point in our DFT code, with a search for lower electronic states (72 atoms): 19 s on one H100.", "ωB97M-V single point in our DFT code, with a search for lower electronic states (72 atoms): 48 s on one H200.", "r²SCAN+rVV10 relaxation of a molecule in our DFT code, with the learned potential PET-MAD choosing the steps (1 atoms): 35 s on 8 vCPUs (AMD EPYC).", "r²SCAN+rVV10 single point of a molecule in our DFT code, with a search for lower electronic states (1 atoms): 34 s on 8 vCPUs (AMD EPYC).", "rev-vdW-DF2 single point of a molecule in our DFT code, with a search for lower electronic states (1 atoms): 10 s on 8 vCPUs (AMD EPYC).", "RPBE single point of a molecule in our DFT code, with a search for lower electronic states (1 atoms): 7 s on 8 vCPUs (AMD EPYC).", "HSE06-D3(BJ) single point of a molecule in our DFT code, with a search for lower electronic states (1 atoms): 8 s on 8 vCPUs (AMD EPYC).", "ωB97M-V single point of a molecule in our DFT code, with a search for lower electronic states (1 atoms): 18 s on 8 vCPUs (AMD EPYC)."]}